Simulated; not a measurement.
{"formula": "Cs2CaThS4", "space_group": "P2/m", "property": "orbital make-up of the electronic states", "method": {"name": "r²SCAN+rVV10, with Löwdin's projections of the states", "program": "our DFT code", "known_error": "In our tests on 61 crystals, our DFT code and VASP agreed within 0.05 eV on a centre and 1 point on a share nine times in ten, but another choice of orbitals often changes a share by 10 to 60% of itself, and typically moves a centre by 0.1 eV, or by 0.3 for an early metal's d and 0.7 for a metal's p."}, "notes": ["Our DFT code projects the states on free atoms' orbitals, made orthogonal by Löwdin's method, and our own script averages over energy, so counts and shares are approximate.", "A shell's centre is the mean energy of the middle 80% of its filled states, over all its element's atoms, and its marks are the means around their 10% and 90% points. Its count includes its share of the bonds, so a formally empty shell has one too.", "Energies are from the valence-band top, and states are counted down to −12 eV, or −17 for Cs 5p, Th 6d and S 3p. A shell may have gaps between its marks, so its centre is a mean and needn't be a level. Weight in a distant band can pull a mark far out, and the centre too.", "The shares of the highest filled and the lowest empty state are means over any states that are degenerate with them. Those within 0.3 eV can differ, since a flatter band nearby can outweigh that state.", "In reality the 5f states of Th are much changed by spin–orbit coupling and by correlation, which are left out, so their figures are only a rough guide.", "The rest of the states lies in shells that aren't named, such as most elements' outer s, or in no orbital, as between the atoms. Most metals' empty p shells aren't projected on, so their neighbours' counts and shares take in part of that weight.", "The empty d shell of Ca is projected on for the shares, and not for the counts.", "The empty d shell of Cs isn't projected on, so the other atoms' shares take in part of that weight.", "The d shells of Ca and Th are wide enough to take in part of the neighbours' states, so their weight in the filled states can be too high.", "The f shell of Th is empty in the free atom, so its count is mixed in from other states, and its weight in the filled states depends much on the projection.", "r²SCAN puts the empty f levels of Th too low, so their share of the lowest empty states can be too high.", "These states are calculated without spin–orbit coupling, which would split Cs 5p, Th 5f and Th 6d.", "The remaining notes are on the crystal's structure and ground state.", "The gap in r²SCAN+rVV10 is typically 20 to 30% too narrow, by our tests."], "structure": {"cell": {"a": 7.199, "b": 4.229, "c": 8.391, "beta": 106.92}, "sites": [["Cs", "1a", 0, 0, 0], ["Cs", "1e", 0.5, 0.5, 0], ["Ca", "1f", 0, 0.5, 0.5], ["Th", "1g", 0.5, 0, 0.5], ["S", "2m", 0.2393, 0, 0.6848], ["S", "2n", 0.2784, 0.5, 0.313]], "relaxed_in": "r²SCAN+rVV10", "starting_structure": "a calculated one from the Alexandria database"}, "values": {"filled_shells": {"Cs 5p": {"electrons_per_atom": 6.0, "centre_eV": -7.89, "lower_mark_eV": -8.4, "upper_mark_eV": -7.5}, "Th 6d": {"electrons_per_atom": 2.2, "centre_eV": null, "lower_mark_eV": null, "upper_mark_eV": -1.1}, "Th 5f": {"electrons_per_atom": 0.6, "centre_eV": -0.89, "lower_mark_eV": -4.2, "upper_mark_eV": -0.3}, "S 3p": {"electrons_per_atom": 5.0, "centre_eV": -1.23, "lower_mark_eV": -2.4, "upper_mark_eV": -0.4}}, "shares_within_0.3_eV_of_the_valence_band_top_percent": {"S 3p": 89, "Th 5f": 5, "Ca 3d": 1, "Th 6d": 1, "the rest": 4}, "shares_within_0.3_eV_of_the_conduction_band_bottom_percent": {"Th 6d": 54, "S 3p": 6, "Ca 3d": 5, "Th 5f": 3, "the rest": 33}, "shares_of_the_highest_filled_state_percent": {"S 3p": 95, "Th 6d": 1, "the rest": 3}, "shares_of_the_lowest_empty_state_percent": {"Th 6d": 52, "Ca 3d": 7, "S 3p": 5, "the rest": 36}}, "ground_state": {"method": "r²SCAN+rVV10", "program": "our DFT code", "energy_above_hull_meV_per_atom": 0, "magnetic_order": "none"}, "notes_on_the_results": {"notes": ["Part of Th 6d lies far down, among the s bands, which pull its lower mark down to −11.2 eV, and can pull its centre too, which comes out at −3.17 eV, so neither is given as a value.", "The highest energy at which Cs 5p holds most of the states is −7.42 eV, and the next band begins 4.55 eV above that."]}, "run_times": {"this_property": ["Our DFT code, r²SCAN+rVV10 single point with density of states, 2 runs (8 atoms, 72 k-points, 728-point k-mesh for the density of states): 13 to 15 s each on 16 vCPUs (AMD EPYC).", "Of these, the runs added for the analysis of the shells (methods run: r²SCAN+rVV10) used 3.5 vCPU-minutes.", "Of these, the runs added for the analysis of the band edges (methods run: r²SCAN+rVV10) used 4.0 vCPU-minutes.", "A calculation may also rest on runs that weren't added for it."]}}